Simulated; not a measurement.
{"formula": "Ni2Pt3", "space_group": "P-1", "property": "magnetic moments under pressure", "method": {"name": "r²SCAN, from cells of slightly less and more volume with the shape and atoms relaxed, at 0 K", "program": "dft", "known_error": "In our tests of r²SCAN on three strongly magnetic metals, the net moment's fall with pressure was within 12% of the measured one in two of them, but three times too small in YFe₂, and in 29 crystals whose d ln m/d ln V was 1 or more, another meta-GGA found no magnetic order in half, and typically differed by a factor of two in the rest."}, "notes": ["The values leave out spin–orbit coupling.", "The remaining notes are on the crystal's structure and ground state.", "r²SCAN can give a metal moments that are too large, or that the real one lacks, and can choose the wrong order."], "structure": {"cell": {"a": 4.651, "b": 4.658, "c": 7.056, "alpha": 71.27, "beta": 71.46, "gamma": 81.29}, "sites": [["Ni", "2i", 0.2445, 0.2522, 0.2535], ["Ni", "2i", 0.2464, 0.6447, 0.4488], ["Pt", "2i", 0.2426, 0.054, 0.6356], ["Pt", "2i", 0.2504, 0.8473, 0.0574], ["Pt", "2i", 0.2602, 0.4597, 0.8361]], "relaxed_in": "r²SCAN", "starting_structure": "a calculated one from the Alexandria database"}, "values": {"log_moment_slope_with_log_volume": 0.59, "hydrostatic_bulk_modulus_GPa": 226}, "ground_state": {"method": "r²SCAN", "program": "dft", "energy_above_hull_meV_per_atom": 40, "magnetic_order": "ferromagnetic"}, "notes_on_the_results": {"notes": ["With 2% less and more volume (steps of 0.02 in ln V), and the shape and atoms relaxed, in the same magnetic order, the pressure changes by +4.76 and −4.28 GPa, which is a bulk modulus of 226 GPa. Each 1% of volume changes a by 0.35%, b by 0.31% and c by 0.34%, and the angles too.", "The integral of the spin density's size, which is 0.66 μB per atom, changes by −1.18% when squeezed and by +1.17% when stretched, so d ln m/d ln V is 0.59. The net moment changes by −0.028 and +0.029 μB per formula unit."]}, "run_times": {"this_property": ["r²SCAN relaxation in a fixed cell, 9 runs (10 atoms, 672 k-points, spin-polarised): from 95 s (2 steps) to 2.3 min (4 steps) on 16 vCPUs (AMD EPYC), summing to 18 min."]}}